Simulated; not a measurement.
{"formula": "ZrTiN2", "space_group": "P4/mmm", "property": "Raman spectrum", "method": {"name": "harmonic modes at Γ, from force constants by perturbation theory in r²SCAN", "program": "The DFT code, with our own scripts for the modes and their symmetries", "known_error": "In our tests on 8 metals, half of 23 measured Raman lines were met within 2.1%, but three were 13 to 15% off."}, "notes": ["The k-points can move a metal's low modes far: in our tests a denser mesh raised one by half in one metal, and made a large imaginary one real in another."], "caution": "The crystal's structure or ground state is in some doubt; see the notes after the results.", "structure": {"cell": {"a": 3.141, "c": 4.427}, "sites": [["Zr", "1a", 0, 0, 0], ["Ti", "1d", 0.5, 0.5, 0.5], ["N", "1b", 0, 0, 0.5], ["N", "1c", 0.5, 0.5, 0]], "relaxed_in": "r²SCAN", "starting_structure": "an ordered model of a disordered alloy, made by putting other elements into a structure from the Materials Project or the Crystallography Open Database and relaxing it with the learned potential PET-OMat"}, "values": {"lines_allowed_by_symmetry": 0, "strongest_line_cm-1": null, "strongest_line_percent_of_area": null, "strongest_line_efficiency_1e-9_per_cm_per_sr": 0, "total_efficiency_1e-9_per_cm_per_sr": 0, "lines": [], "optical_modes_by_where_symmetry_allows_them": {"infrared": "3A2u + 3Eu"}}, "ground_state": {"method": "r²SCAN", "program": "dft", "energy_above_hull_meV_per_atom": 87, "magnetic_order": "none"}, "notes_on_the_results": {"notes": ["There is no first-order Raman line. Weaker scattering by pairs of phonons isn't calculated.", "A separate calculation of its harmonic spectrum, by frozen waves, found no imaginary mode at its own wavevectors.", "The remaining notes are on the crystal's structure and ground state.", "Another structure of this formula, one from the Materials Project in space group R-3m, lies 27 meV per atom below the crystal."]}, "run_times": {"this_property": ["r²SCAN DFPT Γ-point phonons with their ground state (4 atoms, 4,500 k-points): 2.6 min on 16 vCPUs (AMD EPYC)."]}}